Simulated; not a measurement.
{"formula": "Pt5Al2Ge", "space_group": "Pbam", "property": "plasma frequency and Fermi velocity", "method": {"name": "r²SCAN", "program": "The DFT code and BoltzTraP2 26.3.1", "known_error": "In our tests on 28 metals, its plasma frequencies missed the measured ones by 13% in the median and were mostly too high, most of all in the magnets Fe and FeSn, at 1.7 and 2.6 times the measured."}, "notes": ["BoltzTraP2 interpolated the bands from 396 irreducible k-points. The sums over the Fermi surface are at 300 K, without spin–orbit coupling. The plasma frequency is Drude's, unscreened. All electrons are taken to have one mean free path λ, which isn't calculated. Correlations that make electrons heavier are left out."], "structure": {"cell": {"a": 5.587, "b": 10.779, "c": 3.945}, "sites": [["Pt", "2a", 0, 0, 0], ["Pt", "4g", 0.0715, 0.2723, 0], ["Pt", "4h", 0.2099, 0.6032, 0.5], ["Al", "4h", 0.1608, 0.8524, 0.5], ["Ge", "2c", 0, 0.5, 0]], "relaxed_in": "r²SCAN", "starting_structure": "a calculated one from the Alexandria database"}, "values": {"plasma_frequency_eV": 4.19, "rms_fermi_velocity_1e5_m_per_s": 4.9, "resistivity_times_mean_free_path_1e-16_ohm_m2": 15.4, "lowest_plasma_frequency_eV": 3.82, "highest_plasma_frequency_eV": 4.81, "resistivity_times_mean_free_path_along_best_axis_1e-16_ohm_m2": 12.7, "resistivity_times_mean_free_path_along_worst_axis_1e-16_ohm_m2": 18.7}, "ground_state": {"method": "r²SCAN", "program": "dft", "energy_above_hull_meV_per_atom": 95, "magnetic_order": "none"}, "notes_on_the_results": {"notes": ["The plasma frequency is 4.81 eV along b, 3.86 along c and 3.82 along a, with a root mean square of 4.19. On their own k-mesh, these sums have 0.42 states per eV and atom at the Fermi level.", "The resistivity times λ is 12.7 × 10⁻¹⁶ Ω m² along b, 15.8 along c and 18.7 along a, with a harmonic mean of 15.4."]}, "run_times": {"this_property": ["r²SCAN single point with band energies, 5 runs (16 atoms, 192 k-points): from 11 s (bands at 165 k-points) to 72 s (bands at 320 k-points) on 16 vCPUs, summing to 3.2 min.", "BoltzTraP2, band interpolation and Boltzmann transport, 3 runs (16 atoms, 6 bands): from 7 s (64 irreducible k-points) to 9 s (396 irreducible k-points) on 4 vCPUs (AMD EPYC), summing to 23 s.", "Together these used 52 vCPU-minutes."]}}